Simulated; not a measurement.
{"material": "amorphous Fe₇₀P₁₇C₇B₆", "nominal_atomic_percent": {"B": 6.0, "C": 7.0, "Fe": 70.0, "P": 17.0}, "how_its_cells_were_made": "The learned potential PET-OMat-S 1.0 cooled 4 melts of about 100 atoms (starting temperature 2200 to 2500 K) at 59 to 69 K/ps, with its pressure corrected to DFT's, to 45% of their starting temperature, and then to 300 K in a few ps. VASP, in r²SCAN at one k-point, with collinear spin from a ferromagnetic start, then relaxed each glass's atoms and volume at 0 K. So fast a quench leaves more disorder than a real glass has, and the composition may really crystallise or unmix.", "cell": "Number 2 of 4. One cell's values scatter about the glass's.", "atoms_in_the_cell": {"B": 6, "C": 7, "Fe": 72, "P": 18}, "structure": {"method": "A learned potential's quench, relaxed in r²SCAN by VASP.", "cubic_cell_side_angstrom": 10.385, "positions_angstrom": {"B": [[2.89, 9.71, 5.53], [9.58, 4.04, 8.07], [6.44, 4.44, 8.0], [9.47, 4.66, 0.37], [1.81, 1.8, 3.7], [1.0, 7.04, 5.53]], "C": [[7.31, 6.91, 8.85], [2.51, 3.71, 6.75], [3.9, 6.61, 6.92], [1.09, 0.72, 7.21], [5.92, 9.06, 7.01], [4.99, 1.36, 8.44], [8.56, 5.55, 5.98]], "Fe": [[1.26, 1.02, 9.15], [0.24, 7.91, 3.57], [5.92, 6.87, 7.4], [5.9, 1.53, 2.22], [3.65, 3.08, 1.25], [9.93, 1.02, 5.94], [2.73, 10.03, 7.74], [10.2, 1.75, 3.67], [6.03, 2.53, 7.24], [3.81, 5.12, 0.03], [1.08, 5.66, 4.08], [4.77, 6.1, 5.14], [7.7, 4.69, 1.81], [1.57, 3.63, 2.7], [3.99, 7.15, 8.89], [2.29, 1.24, 5.72], [4.96, 5.39, 2.4], [7.78, 8.43, 7.72], [4.24, 3.36, 5.71], [9.84, 10.02, 2.31], [0.97, 9.09, 6.24], [10.09, 5.72, 2.06], [4.18, 8.42, 6.38], [6.3, 8.82, 5.18], [9.28, 1.1, 0.02], [9.84, 10.18, 8.03], [8.41, 6.41, 0.04], [1.44, 1.53, 1.47], [2.5, 6.34, 2.14], [8.6, 5.82, 4.12], [3.35, 2.31, 7.82], [2.57, 7.89, 4.52], [7.86, 3.79, 9.67], [9.3, 8.82, 10.05], [9.37, 7.33, 5.95], [8.67, 2.03, 8.13], [1.96, 7.13, 7.46], [6.81, 7.15, 1.88], [1.5, 8.64, 9.27], [5.5, 9.87, 8.65], [8.16, 5.59, 7.8], [6.75, 4.59, 5.85], [2.38, 9.12, 2.06], [5.84, 1.51, 4.72], [0.77, 2.75, 7.35], [8.05, 0.45, 4.06], [4.58, 7.79, 3.18], [3.91, 1.07, 10.06], [2.61, 5.45, 5.95], [9.71, 3.12, 1.61], [3.71, 2.48, 3.59], [7.51, 9.86, 1.31], [4.91, 9.47, 1.19], [6.49, 1.45, 10.16], [5.09, 3.25, 9.27], [6.64, 8.2, 10.06], [8.11, 8.4, 3.68], [0.7, 7.61, 1.06], [1.32, 4.65, 0.62], [6.1, 5.65, 9.76], [7.33, 0.19, 6.79], [9.27, 3.7, 5.92], [2.1, 4.66, 8.44], [4.07, 10.18, 3.92], [4.67, 0.47, 6.47], [4.43, 4.85, 7.63], [0.21, 5.43, 6.72], [1.33, 3.39, 5.11], [1.37, 10.18, 3.96], [10.36, 5.8, 9.2], [7.86, 3.06, 3.71], [0.06, 3.12, 9.66]], "P": [[5.87, 3.63, 0.92], [2.4, 2.9, 9.84], [6.18, 9.76, 3.14], [6.6, 6.72, 4.1], [4.75, 7.16, 0.84], [8.87, 9.41, 5.59], [8.24, 1.55, 2.06], [3.62, 9.23, 9.74], [0.74, 9.97, 0.45], [10.02, 7.75, 8.06], [2.05, 6.54, 9.95], [3.23, 4.82, 3.86], [9.87, 4.06, 3.66], [7.74, 10.23, 9.16], [5.74, 3.77, 3.85], [8.95, 7.86, 1.72], [7.77, 2.14, 5.79], [3.58, 0.86, 1.96]]}}, "density": {"method": "The volume that VASP's r²SCAN gave after the learned potential's quench.", "known_error": "Against 31 measured amorphous metals it was 3% high on average, and its root-mean-square error in a change was 9%.", "g_per_cm3": 7.01}}